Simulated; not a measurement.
{"film": "Rh", "face": "Rh(111)", "precursor": "[RhCl(CO)2]2", "co_reactants": ["CH3CH2OH"], "about": "A calculated cycle of thermal atomic layer deposition (ALD), in growth on one face of the film itself, so it says nothing of nucleation on another material. Its values are calculated, and use a measurement only where they say so. The precursor and the process may never have been tried, and volatility wasn't calculated. * marks an adsorbed species, (g) a gas and (s) a solid. Formulas show which atoms are joined, and no multiple bonds.", "caveat": "In rev-vdW-DF2's tests of this slab with Cl, CO and an adatom, a finer k-mesh than the energies' moved an energy of adsorption by up to 0.01 eV (0.6%), a wider cell (where the site was the same) by 0.04 eV (2.1%), and more held layers by 0.06 eV (3.0%), where the percentages are of those energies' mean size. The clean slab has no moment in rev-vdW-DF2, but r²SCAN+rVV10 has a magnetic state that is 3 meV an atom lower, which isn't used.", "series": ["Thermal ALD on Rh(111) with CH3CH2OH, in which the metal's precursor changes", "Thermal ALD on Rh(111) from [RhCl(CO)2]2, in which the co-reactant changes", "Thermal ALD from [RhCl(CO)2]2 and CH3CH2OH, in which the film or its face changes"], "conditions": "[RhCl(CO)2]2 at 10 Pa for 2 s, then CH3CH2OH at 100 Pa for 10 s, each followed by 5 s in vacuum. Single RhCl(CO)2 units are in equilibrium with larger molecules, which are taken to land as such units with no barrier.", "method": {"slab": "The slab was cut from the crystal at rev-vdW-DF2's lattice (a = 3.811 Å), and is 6.6 Å thick, with its lowest 50% of atoms held.", "dft": "Plane-wave PAW DFT in our DFT code. Each adsorbed fragment and each step was calculated alone on a slab about 11 to 14 Å wide. Learned potentials proposed poses and paths, and rev-vdW-DF2 gave the structures and the adsorbates' harmonic vibrations. r²SCAN+rVV10, optB88-vdW and RPBE are single points on those. optB88-vdW is close kin to rev-vdW-DF2, so their agreement shows little. RPBE has no dispersion, and can leave a molecule unbound on those structures, which acts as a false barrier to its landing, so its kinetics means little for bulky precursors.", "network": "The steps were listed by rule: the loss of each ligand, the scissions of small fragments, chosen transfers of H and of ligands, and the ways to volatile products. A step outside that list may be faster. A metal complex or silane that any of our cycles doses is taken only in the pose in which it lands, even where a step makes it on the face. Some have a form that is lower by 0.2 to about 2 eV, so such a step can be far too slow. A larger ligand breaks down only by the one or two routes that a rough search with the learned potential PET-MAD found easiest, and takes H in one order. That choice matters: for one Ru precursor, adding other cycles' carbon fragments cut the growth 7 to 600 times, and the precursor's own deposition thousands of times.", "rates": "Harmonic transition-state theory, on the adsorbates' own modes less a saddle's lowest, with those under 50 cm⁻¹ raised to that, and ideal gases with their full entropy. There's no tunnelling, and equivalent paths count once. Diffusion and a molecule's landing in its adsorbed state are assumed to have no barrier. An atom joins or leaves a solid, with no barrier, as a bare adatom. On a flat face a lone one usually lies well above the solid, so the last ligand may leave more easily at a real step or island. A metal atom can also do so with one of the face's O, as at a kink, and in a further run with one halogen. Either can give etching, which may or may not be real. Where DFT's layers of a compound film's own elements, or of Al or Zn, gather into islands, atoms also pass straight between those and the solids, which can speed etching as well as growth, though a step's values are a lone adatom's. Other atoms first have to leave theirs.", "simulation": "Our own mean-field rate equations, with 15 sites a nm² and nothing fitted to measurements, ran from the clean face for up to 100 cycles. Residues can go on building up for thousands, so even a growth that isn't marked as still changing may later fall, or stop. By-products never return, one with a metal, Si or B but no C or H leaves no faster than its vapour pressure in that functional allows (where it isn't also a reactant, and the calculated solids and 100 Pa of O2 can make it up; RPBE's is often many powers of ten above the others', and can give false etching), and the face keeps its structure. In a cycle, residues stay on top and block the face, and a solid that their chemical potentials favour is only noted. The precursor was also run by itself, on the steps that all its cycles on this face share, and once more with its metal's carbides, nitrides, oxides and phosphides free to grow and one atomic layer of the film within reach. Any carbon of its own can also become graphite, with no barrier, in a third such run, and in no other. In those three its own O, and its N except on a nitride, are crowded as its other fragments are. No other solid has a surface of its own, so the model can miss the growth of an oxide that ends a real window. The cycles ended sooner only where they repeated exactly, or were very slow to integrate. Any others are marked as still changing if their deposit varied by over 5% plus 0.005 atoms a nm² in the last 30, unless they swing. A swing's mean can depend on the time steps. Bare foreign adatoms that are under 1e-20 a site name no solid, unless the face also holds islands of them, or bare carbon chains. A gas whose solids weren't calculated is assumed to have another halide's vapour pressure: RhCl3 takes RhI3's. In rev-vdW-DF2 at 300 °C, 37 pairs of one metal's like chlorides, bromides and iodides, of which at least one was under 100 Pa, differed by a mean 0.8 powers of ten (6% of the free energy of vaporisation), and Mo's and Rh's fluorides by up to 4.", "crowding": "A fragment's binding weakens as in DFT's layers of it, or of one with the same two or more atoms other than H, and steeply beyond the densest, which a small cell can make too sharp for a large ligand. Any other, and NH3, is raised by the layer's spreading pressure times its van der Waals footprint, and if it's volatile by at most its binding. Any attraction in DFT's layers is left out, unless single atoms gather into islands. A gas with a calculated vapour pressure counts as volatile above 1e-4 Pa, a sharp switch that can itself start or stop the growth. Only this cycle's own layers lend their curves, so another cycle on this face may crowd the same fragment differently. A molecule that may lie on top of the layer takes almost no room, so one that evaporates slowly can pile up past a layer. A metal complex's saddle is raised as its reactants are, and any other by the mean of its two sides. There are no hydrogen bonds between unlike species, so NH3 and H2O are hindered too much. In 5678 of our rev-vdW-DF2 calculations of a fragment or a saddle in a layer of another, made after this rule was chosen, the mean rise was 0.52 eV, and 0.80 eV by this rule, whose mean error was 0.50 eV (77% of the rises' mean size). 40% of those layers were of O, CO, Cl or F, and 75% on pure metals. A full layer can jam, since a step's products need their whole size in it, which can give a false lack of growth. Growth can be very sensitive to those sizes: making one residue 7% smaller cut one cycle's a hundredfold, and giving fragments that differ only in H their own sizes, in place of one, moved some onsets by over 200 K, in several functionals alike. The model also assumes that H crowds only H, that bare metal atoms crowd only each other, that a co-reactant's own O, N, halogen, Si, B, Al or Zn species crowd only each other (but for O beside a halide or oxide precursor), and that all the rest crowd each other. In DFT's layers those groups do crowd each other. The assumption stands in for a real layer's defects and for reactions on top of it, so the groups' amounts can add up to more than a real face holds. One further run has a single group. Where a layer was calculated in two cells, and its lone fragment binds more strongly in the wider one than in the narrower, that gain is left out, as is any smaller repulsion."}, "checks_against_measurements": ["This model missed our pass mark against published processes (70% of each outcome right, and temperatures within 50 K, better than guessing their median and 75% in order). So did an earlier version, whose cases guided its changes. It ran at its own doses, on flat faces, and is fitted to no case, but wasn't built blind to any. Growth counted, self-limited or not, at any temperature that the paper tried, unless one foreign solid stayed favoured. The figures are rev-vdW-DF2's. Its new cases are too few for a pass. Of 6 processes that grew the metal, it grew it in 3, but all of those are just old cases with one more dose. In 6 that grew an oxide or a nitride, it grew no metal, but nothing else either. For 7 precursors, its temperatures of decomposition were a mean 219 K from the published ones (42% of the absolute temperature; +162 K with its sign), or 120 K (23%; +40 K) if their carbon can become graphite, against 85 K for guessing their median. Many of the published ones are only upper bounds, and one is disputed. On the old cases, which are no test of the changes, it grew the metal in 19 of the 24 that did (RPBE in 4, and rev-vdW-DF2 in 2 if every adsorbate crowds every other), and wrongly in 3 of the 11 that didn't. It was off by 78 K (16%; +58 K) in 18 lowest reported temperatures of growth, against 47 K for guessing, and by 267 K (50%; +255 K) in 8 of decomposition, or 126 K (24%; +37 K) with graphite, against 86 K. Temperatures outside 50 to 650 °C count as those ends, and without graphite 9 of the 15 precursors didn't decompose below 650 °C. Most of the processes that grew the metal burn the ligands of Ru, Rh or Ir, and none confirms the model's growth from a chloride, or of a silicide or an aluminide.", "Against the tabulated enthalpies of 26 whole reactions of 12 precursors (halides, carbonyls and RuO₄), for each molecule of precursor, the mean absolute error was 1.57 eV (47% of the mean size) in rev-vdW-DF2, 1.59 (47%) in r²SCAN+rVV10, 1.94 (57%) in optB88-vdW and 1.76 (52%) in RPBE. Every one was too far uphill in every method, so the methods' spread doesn't show this error. VASP repeated three of them in all but RPBE, and was a further 0.05 to 0.36 eV uphill (2% to 13% of the error). In rev-vdW-DF2, 93 differences between them of over 0.3 eV (5.1 on average) were 15% off, and 95% had the right sign. So rev-vdW-DF2 missed our pass mark (0.5 eV and 15%). For 3 that burn two precursors' ligands, the mean absolute error was 5.53 eV (8.9% of the mean size) in rev-vdW-DF2, 4.46 (7.1%) in r²SCAN+rVV10, 5.67 (9.1%) in optB88-vdW and 4.88 (7.8%) in RPBE. So rev-vdW-DF2 missed our pass mark (the same).", "Against 15 barriers of small molecules on Ru, Rh, Ir and NiAl, derived from measurements (three are those of functionals that match molecular beams, one of them RPBE), the mean absolute error was 0.41 eV (46% of the mean size) in rev-vdW-DF2, 0.50 (55%) in r²SCAN+rVV10, 0.35 (39%) in optB88-vdW and 0.16 (18%) in RPBE. On average rev-vdW-DF2 put the 7 from the gas 0.56 eV (77%) too low, the 5 splittings on the surface 0.29 eV (31%) too low and the 3 recombinations 0.28 eV (22%) too high. In rev-vdW-DF2, 29 differences between them of over 0.2 eV (0.87 on average) were 58% off, and 86% had the right sign. So rev-vdW-DF2 missed our pass mark (0.2 eV and 25%, with differences under 50% off and 85% right in sign). RPBE met it. Trends between faces are barely tested. No measured case had a halogen, a precursor or a large ligand, or was on Mo or a silicide.", "Against 9 binding energies of H, O and small molecules on Ru, Rh and Ir, derived from measurements, the mean absolute error was 0.33 eV (29% of the mean size) in rev-vdW-DF2, 0.49 (43%) in r²SCAN+rVV10, 0.33 (29%) in optB88-vdW and 0.29 (25%) in RPBE. In rev-vdW-DF2, all of them were too strong. RPBE's error is mostly that of NH₃ and two alkanes, which it binds too weakly or not at all. In rev-vdW-DF2, 7 differences between them of over 0.2 eV (0.61 on average) were 25% off, and 100% had the right sign. So rev-vdW-DF2 missed our pass mark (0.2 eV and 25%, with differences under 50% off and 85% right in sign). Trends between faces are barely tested. No measured case had a halogen, a precursor or a large ligand, or was on Mo or a compound."], "this_network": {"fragments": 55, "steps": {"with a saddle": 79, "with no saddle on their lowest proposed path": 4, "with an estimated top": 2, "dropped, since a fragment of theirs falls apart by itself": 1}, "layers": 11}, "how_steps_are_given": "Each functional's list is the reaction energy and the barrier (electronic, in eV), and log10 of the rate constant per second at 200, 300 and 400 °C. All are for the bare face, and count from reactants that lie apart, so crowding changes them. A rate is the constant times each reactant's coverage, and a landing's is for one site at its dose's pressure. The bonds and the prefactor are rev-vdW-DF2's, and the prefactor goes with the electronic barrier at 300 °C. The lists of fastest steps rank only scissions, chosen transfers and desorption, and not additions or most other reverse steps, which may be faster.", "cycle": {"simulation": "rev-vdW-DF2's at 250 °C", "outcome": "unlimited growth", "its last cycle's balance for each Rh atom, to two figures, without traces but with side reactions, which an endless supply of gas can make huge": "RhCl(CO)2(g) → Rh(s) + 0.5 Cl2(g) + 2 CO(g)", "doubt": "For its gases to leave at 250 °C, the model's crowding has to weaken their binding: Cl2's by at least 2.6 eV. On a real face they may stay, or react in another way.", "route": "One closed route along that cycle's net flows, for one unit of Rh. Others run beside it, so its net reaction needn't be the balance. On balance this route takes up no CH3CH2OH.", "net": {"reaction": "RhCl(CO)2(g) → Rh(s) + 1/2 Cl2(g) + 2 CO(g)", "electronic energy, and free energy at 200, 300 and 400 °C with each gas at 1 bar, in eV": {"rev-vdW-DF2": [1.33, 0.39, 0.22, 0.04], "r²SCAN+rVV10": [1.46, 0.52, 0.35, 0.18], "optB88-vdW": [1.31, 0.38, 0.2, 0.03], "RPBE": [1.7, 0.77, 0.59, 0.42]}, "agreement": "The functionals agree on the sign at 300 °C, where they differ by up to 0.39 eV, or 115% of its mean size.", "by_other_methods": {"about": "Enthalpy at 298 K, partly from measurement. The gases and the solid's free atoms are in each method, in Gaussians, with rev-vdW-DF2's vibrations. The atoms condense by their elements' measured enthalpies of sublimation (CRC Handbook, 2000), and a compound forms from its elements in rev-vdW-DF2. It has no spin–orbit coupling, whose lowering of a heavy atom would put deposition further downhill. No rate or simulation uses it. Against the tabulated enthalpies of 12 reductions of gaseous halides and oxides by H₂, the mean absolute error was 0.46 eV (20% of the mean size) in ωB97M-V, 0.55 (23%) in ωB97M(2) and 0.35 (15%) in CCSD(T). So ωB97M-V missed our pass mark (0.5 eV and 15%). On the 26 reactions by which the slabs' methods were checked, the mean absolute error was 0.72 eV (21% of the mean size) in ωB97M-V, 0.85 (25%) in ωB97M(2) and 0.32 (9.4%) in CCSD(T). On the 3 that burn ligands, the mean absolute error was 1.68 eV (2.7% of the mean size) in ωB97M-V, 1.68 (2.7%) in ωB97M(2) and 0.32 (2.1%) in CCSD(T) (on the 1 that gave a value). No scored case had Rh or Ir.", "enthalpy_at_25_°C_eV": {"CCSD(T)": 0.54, "ωB97M-V": 0.2, "ωB97M(2)": 0.73}}}, "doses": [{"dose": "[RhCl(CO)2]2", "sum": "RhCl(CO)2(g) → Rh(s) + 1/2 Cl2(g) + 2 CO(g)", "steps": [{"step": "RhCl(CO)2(g) → RhCl(CO)2*", "rev-vdW-DF2": [-3.58, 0.0, -1.6, 0.5, 2.0], "r²SCAN+rVV10": [-4.14, 0.0, -2.8, -0.5, 1.1], "optB88-vdW": [-3.53, 0.0, -1.8, 0.4, 1.8], "RPBE": [-1.92, 0.0, 1.5, 3.0, 3.6]}, {"step": "RhCl(CO)2* → RhCl(CO)* + CO*", "rev-vdW-DF2": [-0.39, 0.29, 10.1, 10.6, 11.0], "r²SCAN+rVV10": [-0.37, 0.31, 9.8, 10.4, 10.8], "optB88-vdW": [-0.37, 0.27, 10.2, 10.7, 11.1], "RPBE": [-0.46, 0.26, 10.4, 10.9, 11.2], "bonds_at_the_saddle": "Rh–C 2.51 Å", "log10_prefactor": 13.1}, {"step": "RhCl(CO)* → RhCl* + CO*", "rev-vdW-DF2": [0.47, 0.49, 7.5, 8.4, 9.0], "r²SCAN+rVV10": [0.51, 0.51, 7.3, 8.2, 8.9], "optB88-vdW": [0.5, 0.53, 7.1, 8.1, 8.7], "RPBE": [0.54, 0.63, 6.1, 7.2, 8.0], "bonds_at_the_saddle": "Rh–O 2.75 Å", "log10_prefactor": 12.7}, {"step": "RhCl* → Rh* + Cl*", "rev-vdW-DF2": [-0.02, 0.23, 10.1, 10.5, 10.8], "r²SCAN+rVV10": [-0.03, 0.24, 10.0, 10.4, 10.8], "optB88-vdW": [0.03, 0.26, 9.7, 10.2, 10.6], "RPBE": [0.07, 0.32, 9.2, 9.7, 10.2], "bonds_at_the_saddle": "Rh–Cl 2.86 Å", "log10_prefactor": 12.5}, {"step": "CO* → CO(g)", "times": "2", "rev-vdW-DF2": [2.1, 2.1, -5.7, -1.9, 0.7], "r²SCAN+rVV10": [2.3, 2.3, -7.8, -3.7, -0.8], "optB88-vdW": [2.0, 2.0, -4.6, -1.0, 1.5], "RPBE": [1.58, 1.58, -0.2, 2.7, 4.6], "log10_prefactor": 16.6}, {"step": "2 Cl* → Cl2(g)", "times": "1/2", "note": "No minimum was found for Cl2*, whose pieces stand for it.", "rev-vdW-DF2": [4.38, 4.38, -30.0, -22.0, -16.4], "r²SCAN+rVV10": [5.01, 5.01, -36.7, -27.6, -21.2], "optB88-vdW": [4.31, 4.31, -29.2, -21.4, -15.9], "RPBE": [3.31, 3.31, -18.7, -12.7, -8.5], "log10_prefactor": 16.4}, {"step": "Rh* → Rh(s)", "reaction_energy_eV": {"rev-vdW-DF2": -1.55, "r²SCAN+rVV10": -1.62, "optB88-vdW": -1.47, "RPBE": -1.36}}]}]}, "competing_reactions": {"fastest_steps_of_each_reactant_and_ligand": {"RhCl(CO)2*": [{"step": "RhCl(CO)2* → RhCl(CO)* + CO*", "values": "as above"}, {"step": "RhCl(CO)2* → Rh(CO)2* + Cl*", "rev-vdW-DF2": [-0.25, 0.23, 10.1, 10.5, 10.8], "r²SCAN+rVV10": [-0.31, 0.25, 9.9, 10.3, 10.7], "optB88-vdW": [-0.15, 0.24, 10.1, 10.5, 10.8], "RPBE": [-0.09, 0.19, 10.5, 10.9, 11.1], "bonds_at_the_saddle": "Rh–Cl 3.29 Å", "log10_prefactor": 12.6}, {"step": "RhCl(CO)2* + H* → Rh(CO)2* + HCl*", "note": "Its lowest proposed path only rose, with no saddle, so the barrier is a lower bound for that path.", "rev-vdW-DF2": [1.27, 0.7], "r²SCAN+rVV10": [1.42, 1.99, -5.5, -1.8, 0.8], "optB88-vdW": [1.28, 1.62, -1.6, 1.5, 3.6], "RPBE": [1.2, 1.36, 1.2, 3.8, 5.5], "log10_prefactor": 15.7}, {"step": "RhCl(CO)2* → RhCl(CO)2(g)", "rev-vdW-DF2": [3.58, 3.58, -19.3, -12.8, -8.3], "r²SCAN+rVV10": [4.14, 4.14, -25.3, -17.7, -12.5], "optB88-vdW": [3.53, 3.53, -18.9, -12.4, -8.0], "RPBE": [1.92, 1.92, -1.7, 1.7, 4.1], "log10_prefactor": 18.6}], "CH3CH2OH*": [{"step": "CH3CH2OH* → CH3CH2OH(g)", "rev-vdW-DF2": [0.75, 0.75, 8.9, 10.1, 11.0], "r²SCAN+rVV10": [0.95, 0.95, 6.8, 8.4, 9.5], "optB88-vdW": [0.81, 0.81, 8.3, 9.6, 10.5], "RPBE": [-0.05, 0.0, 13.0, 13.1, 13.1], "log10_prefactor": 16.8}, {"step": "CH3CH2OH* → CH3CHOH* + H*", "rev-vdW-DF2": [-0.14, 0.68, 7.4, 8.4, 9.1], "r²SCAN+rVV10": [-0.23, 0.71, 7.0, 8.1, 8.8], "optB88-vdW": [-0.05, 0.77, 6.4, 7.6, 8.4], "RPBE": [0.11, 0.73, 6.8, 7.9, 8.7], "bonds_at_the_saddle": "C–H 1.54 Å", "log10_prefactor": 14.3}, {"step": "CH3CH2OH* → CH3CH2O* + H*", "rev-vdW-DF2": [-0.24, 0.8, 6.5, 7.6, 8.4], "r²SCAN+rVV10": [-0.34, 0.84, 6.0, 7.2, 8.0], "optB88-vdW": [-0.19, 0.85, 6.0, 7.2, 8.0], "RPBE": [-0.02, 0.95, 4.9, 6.2, 7.2], "bonds_at_the_saddle": "O–H 1.54 Å", "log10_prefactor": 14.6}], "CO*": [{"step": "CO* → CO(g)", "values": "as above"}, {"step": "CO* → C* + O*", "rev-vdW-DF2": [0.96, 2.8, -16.9, -11.8, -8.2], "r²SCAN+rVV10": [0.79, 2.83, -17.2, -12.1, -8.4], "optB88-vdW": [1.0, 2.84, -17.4, -12.2, -8.5], "RPBE": [1.24, 3.04, -19.5, -13.9, -10.0], "bonds_at_the_saddle": "C–O 1.86 Å", "log10_prefactor": 12.8}]}, "the_precursor_alone": {"about": "One dose and purge of the precursor on the clean face at 400 °C, in rev-vdW-DF2's simulation.", "gases_given_off_less_taken_up_per_nm2": {"CO(g)": 460, "RhCl(CO)2(g)": -220, "Cl2(g)": 110, "[RhCl(CO)2]2(g)": -4.0, "Cl(g)": 0.0063}, "left_on_each_nm2": {"Cl*": 7.1}, "doubt": "For its gases to leave at 400 °C, the model's crowding has to weaken their binding: Cl2's by at least 2.1 eV. On a real face they may stay, or react in another way.", "one_of_its_routes": "RhCl(CO)2(g) → Rh(s) + 1/2 Cl2(g) + 2 CO(g)", "steps": [{"step": "RhCl(CO)2(g) → RhCl(CO)2*", "values": "as above"}, {"step": "RhCl(CO)2* → RhCl(CO)* + CO*", "values": "as above"}, {"step": "RhCl(CO)* → RhCl* + CO*", "values": "as above"}, {"step": "RhCl* → Rh* + Cl*", "values": "as above"}, {"step": "CO* → CO(g)", "times": "2", "values": "as above"}, {"step": "2 Cl* → Cl2(g)", "times": "1/2", "values": "as above"}, {"step": "Rh* → Rh(s)", "values": "as above"}]}, "by_thermodynamics": {"about": "Each reactant's most favourable overall reaction by itself or with the film, whatever its rate, among the calculated solids and this network's gases, by rev-vdW-DF2's free energy at 300 °C.", "[RhCl(CO)2]2": {"reaction": "[RhCl(CO)2]2(g) → 2 Rh(s) + 2 C(s) + 2 CO2(g) + Cl2(g)", "electronic energy, and free energy at 200, 300 and 400 °C with each gas at 1 bar, in eV": {"rev-vdW-DF2": [-0.03, -0.9, -1.07, -1.24], "r²SCAN+rVV10": [0.23, -0.64, -0.81, -0.98], "optB88-vdW": [0.19, -0.68, -0.85, -1.02], "RPBE": [0.94, 0.07, -0.1, -0.27]}, "agreement": "The functionals agree on the sign at 300 °C, where they differ by up to 0.97 eV, or 137% of its mean size."}, "CH3CH2OH": {"reaction": "CH3CH2OH(g) → 1/2 CO2(g) + 3/2 CH4(g)", "electronic energy, and free energy at 200, 300 and 400 °C with each gas at 1 bar, in eV": {"rev-vdW-DF2": [-0.68, -1.36, -1.48, -1.6], "r²SCAN+rVV10": [-0.68, -1.36, -1.48, -1.6], "optB88-vdW": [-0.71, -1.4, -1.52, -1.63], "RPBE": [-0.92, -1.61, -1.72, -1.84]}, "agreement": "The functionals agree on the sign at 300 °C, where they differ by up to 0.24 eV, or 15% of its mean size."}}, "decomposition_in_the_gas": {"method": "Single points in Gaussian bases in our DFT code, on PBE0-D3(BJ) structures, for the single steps that a search with the learned potential OrbMol-v2 found likeliest. Saddles have transition-state theory's rates, and bonds that break without one a ceiling, from rejoining at every collision. The rates are for 10 Pa of the vapour in 100 Pa of N2, and are forward ones alone, so less is lost where the products rejoin. Surfaces, chains and routes of several steps aren't counted, and can be far faster. Against 5 measured rates of silanes' and aluminium alkyls' eliminations at high pressure, the rates were off by a mean factor of 18.1 in ωB97M-V, 19.8 in PBE0-D3(BJ) and 86.0 in r²SCAN-D4. As free-energy barriers, in ωB97M-V, 8 differences between them of over 0.2 eV (0.68 on average) were 29% off, and 100% had the right sign. So ωB97M-V missed our pass mark (tenfold, with differences under 50% off and 85% right in sign). No transition metal's rate was checked, nor the slowing at low pressure. These rates aren't in the simulation.", "[RhCl(CO)2]2": {"fastest_at_400_°C": "Rh2Cl2(CO)4 → Rh2Cl2(CO)3 + CO", "log10 of a ceiling on the calculated channels' forward rate per second at 200, 300 and 400 °C": {"ωB97M-V": [-3.2, 0.6, 3.3], "PBE0-D3(BJ)": [-6.4, -2.0, 1.1], "r²SCAN-D4": [-8.6, -3.8, -0.5], "ωB97M(2)": [-6.1, -1.8, 1.2]}, "notes_on_the_results": {"doubts": ["The splitting of Rh2Cl2(CO)4 isn't counted as decomposition. In ωB97M-V, under 0.1% of the formula units in 10 Pa are single RhCl(CO)2 at 100 °C, and 0.156% at 400 °C. The total lacks their reactions with each other, and the oligomers' own channels, but for a neutral ligand's loss."]}}, "CH3CH2OH": {"fastest_at_400_°C": "CH3CH2OH → C2H4 + H2O", "log10 of the calculated channels' forward rate per second at 200, 300 and 400 °C": {"ωB97M-V": [-16.4, -11.2, -7.5], "PBE0-D3(BJ)": [-16.1, -10.9, -7.2], "r²SCAN-D4": [-14.7, -9.7, -6.2], "ωB97M(2)": [-16.9, -11.6, -7.8], "CCSD(T)": [-17.1, -11.8, -7.9]}}}}, "simulated_growth": {"about": "Simulated every 25 °C. Growth is the metal's atoms a nm² in the last cycle, and counts from 0.15. It's unlimited, as in chemical vapour deposition, if it's over 30 or if a dose of the precursor by itself still deposits over a quarter as much after 200 to 1,900 s of it, on the shared steps, which lack any traps or routes that this cycle's add. That deposit may then still be changing, by tenfold or more. What one reactant deposits otherwise is named at about that share, and etching is a net loss of the metal. Such rates assume an endless supply of gas. Self-limited growth needn't be saturated, since the cycle may clear the residues that stop a reactant by itself. A window is where growth is self-limited, the metal's share of the deposit is within 9 at.% of the film's, the precursor doesn't go on depositing with its residues, and no foreign solid is named. One is named only if it's favoured at the end of every dose (in unlimited growth, of the precursor's), among the elements and the incomplete set of compounds, nearly all binary, that were calculated. The face also has to hold over one atom a nm² of each of its foreign elements, even if only in whole ligands, so a solid may be favoured within a window too. Of several, the one that gains most for each of its atoms is named, though another may be more stable. All four functionals put every checked deposition from a halide, a carbonyl or RuO4 too far uphill, by about half of its enthalpy's mean size, so a lack of growth, or etching, may be false even where they agree.", "doubt": "The precursor's carbon has no sink in the model's main runs, so any that stays shuts the face, and limits the growth by assumption. A lack of deposition by the precursor alone, or a window's upper end, is therefore no sign that it's stable. In the other limit, if its carbon can also become graphite with no barrier, which may be too easy, the precursor alone first goes on depositing at 250 °C in rev-vdW-DF2. Only bare C atoms and chains become graphite, so any other fragments can jam the face, and delay that by over 100 K. RhCl3 (which is assumed to be as volatile as RhI3) leaves as fast as its vapour pressure in the model allows at 475 to 650 °C in rev-vdW-DF2; 550 to 650 °C in r²SCAN+rVV10; 525 to 650 °C in optB88-vdW. That rate is an upper bound, and the pressure can be several powers of ten off, so any etching, onset or end of growth there is unsure. At 250 °C in rev-vdW-DF2; 300 to 325 °C in r²SCAN+rVV10; 250 to 275 °C in optB88-vdW the face grows under a layer of RhCl3*, whose volatility is assumed and whose size is rough, so that growth may be false.", "rev-vdW-DF2": {"outcomes": {"50 to 75 °C": "no growth of Rh, with solid C favoured", "100 to 225 °C": "no growth of Rh", "250 to 375 °C": "unlimited growth", "400 to 650 °C": "unlimited growth, with solid C favoured"}, "°C": [100, 150, 200, 250, 300, 350, 400], "Rh in a cycle": [0, 0, 0.013, 0.46, 4.2, 29, 160], "Rh from the precursor alone, with no sink for its carbon": [0.021, 0, 0.0092, 0.24, 3.5, 29, 220], "Rh from the precursor alone, if its residues can form solids, and its carbon graphite, with no barrier": [0.021, 0, 0.0092, 0.24, 3.5, 29, 220], "still_changing_in_the_last_cycle": "100 °C", "C left in broken ligands by its first dose": [0, 0, 0, 0, 0, 0, 0], "at_225_°C_where_the_cycles_give_no_growth": {"left_on_each_nm2": {"RhCl3*": 2.2, "Cl*": 1.6}, "most_limiting_step": "2 Cl* → Cl2(g), in the dose and purge of [RhCl(CO)2]2. Its barrier on the bare face is 4.38 eV. Made ten times faster both ways, it raises the growth a few cycles later from 0.084 to 0.19, the most of 4 tried that pile up no residue. Over the last 20 of 200 more cycles the mean growth is 0.19 with that haste, and 0.084 without."}}, "r²SCAN+rVV10": {"outcomes": {"50 to 125 °C": "no growth of Rh, with solid C favoured", "150 to 275 °C": "no growth of Rh", "300 to 425 °C": "unlimited growth", "450 to 650 °C": "unlimited growth, with solid C favoured"}, "°C": [100, 150, 200, 250, 300, 350, 400], "Rh in a cycle": [0, 0, 0, 0.013, 0.33, 3.1, 15], "Rh from the precursor alone, with no sink for its carbon": [0.019, 0, 0, 0.009, 0.17, 2.2, 15], "Rh from the precursor alone, if its residues can form solids, and its carbon graphite, with no barrier": [0.019, 0, 0, 0.009, 0.17, 2.2, 15], "still_changing_in_the_last_cycle": "125 °C", "earlier_cycles_that_did_grow_where_the_last_doesn't,_if_ten_or_more": {"150 °C": 10}, "C left in broken ligands by its first dose": [0, 0, 0, 0, 0, 0, 0], "at_275_°C_where_the_cycles_give_no_growth": {"left_on_each_nm2": {"RhCl3*": 2.2, "Cl*": 1.5}, "most_limiting_step": "2 Cl* → Cl2(g), in the dose and purge of [RhCl(CO)2]2. Its barrier on the bare face is 5.01 eV. Made ten times faster both ways, it raises the growth a few cycles later from 0.072 to 0.16, the most of 4 tried that pile up no residue. Over the last 20 of 200 more cycles the mean growth is 0.16 with that haste, and 0.072 without."}}, "optB88-vdW": {"outcomes": {"50 to 75 °C": "no growth of Rh, with solid C favoured", "100 to 225 °C": "no growth of Rh", "250 to 375 °C": "unlimited growth", "400 to 650 °C": "unlimited growth, with solid C favoured"}, "°C": [100, 150, 200, 250, 300, 350, 400], "Rh in a cycle": [0, 0, 0.0098, 0.35, 3.6, 22, 120], "Rh from the precursor alone, with no sink for its carbon": [0, 0, 0.006, 0.18, 2.6, 22, 160], "Rh from the precursor alone, if its residues can form solids, and its carbon graphite, with no barrier": [0, 0, 0.006, 0.18, 2.6, 22, 160], "C left in broken ligands by its first dose": [0, 0, 0, 0, 0, 0, 0], "at_225_°C_where_the_cycles_give_no_growth": {"left_on_each_nm2": {"Cl*": 0.8}, "most_limiting_step": "2 Cl* → Cl2(g), in the dose and purge of [RhCl(CO)2]2. Its barrier on the bare face is 4.31 eV. Made ten times faster both ways, it raises the growth a few cycles later from 0.064 to 0.14, the most of 4 tried that pile up no residue. Over the last 20 of 200 more cycles the mean growth is 0.14 with that haste, and 0.064 without."}}, "RPBE": {"outcomes": {"50 to 125 °C": "no growth of Rh", "150 to 550 °C": "unlimited growth", "575 to 650 °C": "unlimited growth, with solid C favoured"}, "°C": [100, 150, 200, 250, 300, 350, 400], "Rh in a cycle": [0, 0.19, 6.5, 89, 540, 1700, 2500], "Rh from the precursor alone, with no sink for its carbon": [0.0086, 0.23, 6.5, 89, 540, 1700, 2500], "Rh from the precursor alone, if its residues can form solids, and its carbon graphite, with no barrier": [0.0086, 0.23, 6.5, 89, 540, 1700, 2500], "still_changing_in_the_last_cycle": "50 and 575 to 650 °C", "C left in broken ligands by its first dose": [0, 0, 0, 0, 0, 0, 0], "at_125_°C_where_the_cycles_give_no_growth": {"left_on_each_nm2": {"Cl*": 4.4, "RhCl3*": 1.1}, "most_limiting_step": "RhCl3* → RhCl3(g), in the dose and purge of CH3CH2OH. Its barrier on the bare face is 3.10 eV. Made ten times faster both ways, it raises the growth a few cycles later from 0.041 to 0.078, the most of 3 tried that pile up no residue. Over the last 20 of 200 more cycles the mean growth is 0.073 with that haste, and 0.041 without. The gas's vapour pressure may be what limits it."}}, "rev-vdW-DF2, if every adsorbate crowds every other": {"50 to 75 °C": "no growth of Rh, with solid C favoured", "100 to 225 °C": "no growth of Rh", "250 to 400 °C": "unlimited growth", "425 to 650 °C": "unlimited growth, with solid C favoured"}, "rev-vdW-DF2, if a metal atom can join or leave the film with one halogen, as at a kink": {"50 to 75 °C": "no growth of Rh, with solid C favoured", "100 to 200 °C": "no growth of Rh", "225 to 375 °C": "unlimited growth", "400 to 650 °C": "unlimited growth, with solid C favoured"}}, "one_simulated_cycle": {"about": "Cycle 59 of rev-vdW-DF2's simulation at 250 °C, on each nm². Only the largest amounts are given.", "doses": [{"dose": "[RhCl(CO)2]2", "gases_given_off_less_taken_up": {"CO(g)": 0.92, "RhCl(CO)2(g)": -0.46, "Cl2(g)": 0.19}, "left_after_its_purge": {"RhCl3*": 2.1, "Cl*": 1.8}}, {"dose": "CH3CH2OH", "gases_given_off_less_taken_up": {"Cl2(g)": 0.035}, "left_after_its_purge": {"Cl*": 2.7, "RhCl3*": 1.8}}]}, "simulated_window_up_to_400_°C": {"rev-vdW-DF2": "none", "r²SCAN+rVV10": "none", "optB88-vdW": "none", "RPBE": "none", "agreement": "No functional has one.", "rev-vdW-DF2, if every adsorbate crowds every other": "none", "rev-vdW-DF2, if a metal atom can join or leave the film with one halogen, as at a kink": "none"}}